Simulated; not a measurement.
{"formula": "BaCa(CO3)2", "space_group": "P321", "property": "point defect", "of": {"defect": "Ca vacancy"}, "method": {"name": "r²SCAN supercell at one k-point, searched from several starting structures in PBEsol, corrected for its size, and set against HSE06's band edges", "program": "VASP 6.6.1, with our DFT code for the band edges and the permittivity, and pydefect 0.10.1 for the correction"}, "notes": ["Charges from +2 to −2 were calculated, in a supercell of 90 atoms whose images lie 10.6 Å apart. There, at one mean-value k-point, away from Γ, VASP relaxed 41 defect structures with PBEsol, and then, with r²SCAN, the best at each charge that the defect held. A relaxation stops, often at its first step in the second functional, once it is predicted to gain under 4 meV more in the first or 8 meV in the second, and that gain is counted. One that runs out of steps may have up to 50 meV left. The size correction (after Kumagai and Oba) uses a static permittivity of 7.0 to 7.9 by axis.", "Only the nearest neighbours are listed, so longer bonds may be left out.", "The remaining notes are on the crystal's structure and ground state.", "The gap in r²SCAN is typically 20 to 30% too narrow, by our tests."], "caution": "Some of these results are doubtful; see the notes after them.", "values": {"stable_charges": null, "transition_levels": null, "formation_energy_with_fermi_level_at_valence_band_top_eV": null, "formation_energy_with_fermi_level_in_mid_gap_eV": null}, "structure": {"cell": {"a": 8.69, "c": 6.125}, "sites": [["Ba", "3e", 0.3122, 0, 0], ["Ca", "3f", 0.6387, 0, 0.5], ["C", "2c", 0, 0, 0.2656], ["C", "2d", "1/3", "2/3", 0.1833], ["C", "2d", "1/3", "2/3", 0.6439], ["O", "6g", 0.0051, 0.8547, 0.2593], ["O", "6g", 0.1791, 0.6539, 0.1807], ["O", "6g", 0.1902, 0.5139, 0.6401]], "relaxed_in": "r²SCAN", "starting_structure": "a measured one from the Crystallography Open Database"}, "ground_state": {"method": "r²SCAN", "program": "our DFT code", "energy_above_hull_meV_per_atom": 0, "magnetic_order": "none"}, "notes_on_the_results": {"notes": ["The band edges are HSE06's, by our DFT code, 6.1 eV apart. Aligned by the mean electrostatic potential, HSE06's valence-band top lies 0.88 eV below r²SCAN's, and its conduction-band bottom 0.47 eV above r²SCAN's, whose gap is 4.75 eV with the supercell's settings. Unless it is said below, a deep level stays put while those edges move, so its depth changes by that edge's shift.", "The defect's levels aren't settled, since at a charge of +2 and 0 a run didn't finish or didn't settle.", "The study goes on without counting those runs of the defect, so none of the numbers below is settled. That leaves no calculated state at a charge of +2, though one there may be stable. It may lie far lower, so any formation energy below may be far too high, and any charge beyond those that were calculated is a guess. As the Fermi level rises through the gap, the defect's charge goes from +1 to −1, then −2. (+1/−1) isn't settled: it comes out 0.20 eV above the valence-band top and 5.90 eV below the conduction-band bottom, but would move towards the trapped hole's level by as much as that one is too deep, divided by its change of charge. The crossing (+1/−2) doesn't depend on that, and lies 0.84 eV above the valence-band top. (−1/−2) lies 2.11 eV above the valence-band top and 3.99 eV below the conduction-band bottom: its hole traps itself on a single O (one with 1 Ba, 1 C and 1 Ca neighbours). That comes from the closed shell's own orbital, counted from the band edge, which avoids the self-interaction that spreads such a carrier. This level moves with that edge, so HSE06's shift is no part of its depth.", "At a charge of −2, its 8 nearest O (at first 2.37 to 2.58 Å away) move by 0.2 to 0.5 Å outwards. At a charge of +1, with one unpaired electron and 92% of the atoms' spin on two O, one O atom nearby moves 1.7 Å, and then has 2 C at 1.40 Å, while one other O atom moves 1.5 Å, and two O have formed a bond of 1.32 Å. At a charge of −1 the defect has the trapped hole. 64% of its orbital is on one O, with 34% in all on two more O nearby. The first O's bond to C, of 1.28 Å, hardly changes, its bond to Ca, of 2.41 Å, lengthens by 0.83 Å, and its bond to Ba, of 2.68 Å, lengthens by 0.24 Å. The O moves 0.74 Å relative to those neighbours.", "Formation energy, not settled: 0.14 eV with the Fermi level in mid-gap (3.72 eV at the valence-band top and −5.96 eV at the conduction-band bottom), under the conditions of growth that favour the defect most, with a chemical potential, counted from the element at 0 K, of −6.97 eV for Ca, in equilibrium with O₂ gas at 1000 K and 1 bar, solid CaCO₃ from the Materials Project and solid CO₂ from the Materials Project. Under the conditions that favour it least, it costs 3.40 eV more. Where the energy is below zero, the defect would form until it had moved the Fermi level.", "At a charge of −1 the defect can capture an electron from the conduction-band bottom, which frees 3.99 eV. Its luminescence isn't settled, since its levels aren't, so these numbers are only for information. The atoms then move, by 6.2 amu^½ Å in mass-weighted distance, and give 1.67 eV to phonons, so the emission peaks at 2.32 eV. Of that relaxation, 0.45 eV is the correction for the cell's size, mostly for the ions' polarisation beyond it. The motion and its forces are only those within the cell. By the forces that set off that motion, the phonons' mean energy is 80 meV, and so the Huang–Rhys factor is 21. That makes the band 0.86 eV wide at half its height in the cold, and 0.90 eV at 300 K. The two states' parabolas cross 0.80 eV up, which is the classical barrier to capture without light. Any error in HSE06's gap passes into these energies.", "At a charge of +2 and 0 at least one starting structure didn't settle, or rearranged the whole cell, and is left out. At a charge of 0 or above, the vacancy's holes can bond the anions around it in many ways. So further starting structures brought those anions together, or moved one towards the empty site. The most promising new structures, if any, were also relaxed in r²SCAN, and count where it finds them clearly lower. A still lower one isn't ruled out.", "Another form of this crystal is 3 meV per atom lower, so this one may be unstable to a distortion that this supercell can't hold."], "on_the_method": {"known_error": "This sort of defect wasn't checked systematically, but donors' levels deeper than 0.1 eV were 0.4 eV from measured ones on average, and anion vacancies' 0.6 eV; formation energies were 0.5 eV off for Schottky and Frenkel pairs, nearly all in halides, and a like calculation of neutral oxygen vacancies was 0.8 eV off."}}, "run_times": {"this_property": ["Our DFT code, r²SCAN single point (30 atoms, 36 k-points): 22 s on 4 vCPUs (AMD EPYC).", "Our DFT code, HSE06 single point (30 atoms, 18 k-points): 71 s on 16 vCPUs (AMD EPYC).", "Our DFT code, r²SCAN single point with band energies (30 atoms, 60 k-points, bands at 4 k-points): 23 s on 4 vCPUs (AMD EPYC).", "Our DFT code, r²SCAN DFPT Γ-point phonons, permittivity and Born charges with their ground state (30 atoms, 36 k-points, further k-points of its own for the field's response): 93 s on 16 vCPUs (AMD EPYC).", "pydefect, finite-size charge corrections, 35 runs: 2 to 4 s each on 4 vCPUs, summing to 85 s.", "Its runs, timed or not, include those on the perfect crystal, and any on an element, but not those behind its hull of competing phases."]}}